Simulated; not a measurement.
{"material": "amorphous SiO₂/largely crystalline HfO₂ with an oxide layer of 50% Nb and 50% Y", "family": "dipole layers between amorphous silica and largely crystalline hafnia", "design": {"dopant": "Nb", "codopant": "Y", "share": 50}, "added_cations_1e14_per_cm2": {"Nb": 3.63, "Y": 3.63}, "method": "Learned potentials made this structure. NEP89 quenched the two films, and PET-MAD relaxed them, and then, with every mass set to 25 u, melted the middle of the stack at 5000 K, held it at 3200 K for 4.5 ps, cooled it to 1400 K in 9 ps and then to 100 K, and relaxed it. r²SCAN at 500 eV (PAW, Γ point, dipole correction) then relaxed it for up to 12 steps, towards 0.12 eV/Å. Atoms tagged 0 stayed where the potentials put them, and those tagged 2 moved as one body. The undoped stacks' and crystalline oxides' values were calculated beforehand in the DFT code, with the same PAW files. A threshold shift is the vacuum step of a blank, which is the same stack with a layer of HfO₂, less this stack's.", "check_against_measurements": "This method missed its check: for six elements, differences between mean shifts were 0.32 V off, where 0.25 was allowed and predicting no change gives 0.44. That supports a large change's direction, and not its size. The other quantities are unchecked. No measured shift was compared for Nb. Measured with Y alone, in other stacks: −0.14 V for 0.1 nm of its oxide, and −0.22 V for 0.7 nm (Zheng et al., IEEE Transactions on Electron Devices, 2022).", "limits": "There is no silicon channel, gate metal or fixed charge, and the layer was put at the interface by hand. The potentials have no explicit long-range electrostatics. PET-MAD's energies favour large dipoles more than r²SCAN's do, so it probably exaggerates differences between layers. The slab's free faces can set its gap. The melt's height is fixed by an assumed volume for each oxide, which the added thickness mostly repeats.", "note": "This is one small glass. Its step scatters from glass to glass by 0.6 to 1.2 V, depending on the layer, so only the mean of many is a prediction. A state's shares are as the DFT code divides it among the atoms, and another division would give other shares.", "zero_of_the_shifts": "The blank only adds HfO₂ to HfO₂, which should shift nothing, yet its vacuum step lies 0.26 ± 0.05 V from that of the stack with no layer, for an unknown cause. So the zero of these shifts is unsure by about that much, and those from the blank were mostly more negative than the measured ones. This layer's mean shift is negative from the blank and positive from the stack with no layer, so the calculation doesn't show which way it moves a threshold.", "threshold_shift_of_all_cells_V": {"mean": -0.158, "standard_error": 0.061, "cells": 126, "mean_from_the_stack_with_no_layer": 0.104}, "r2SCAN": {"vacuum_step_hafnia_less_silica_eV": -0.873, "slab_gap_eV": 3.833, "highest_filled_state_shares": {"O": 0.95, "Si": 0.0, "Hf": 0.04, "Y": 0.0, "Nb": 0.0}, "lowest_empty_state_shares": {"O": 0.35, "Si": 0.01, "Hf": 0.06, "Y": 0.04, "Nb": 0.55}, "threshold_shift_V": -0.523, "largest_force_left_eV_per_angstrom": 0.113, "dopants": {"Nb": {"effective_coordination_number": 4.03, "oxygen_bond_angstrom": 1.865, "share_of_its_oxygens_on_Si": 0.31, "share_of_its_oxygens_on_Hf": 0.25}, "Y": {"effective_coordination_number": 5.27, "oxygen_bond_angstrom": 2.244, "share_of_its_oxygens_on_Si": 0.29, "share_of_its_oxygens_on_Hf": 0.43}}, "Si_O_Si_bridges": 43, "oxygens_on_one_Si": 10, "O_O_bonds": 0}, "structure_from_the_learned_potentials": {"cell_angstrom": [10.5, 10.5, 29.0], "elements": "O O Si O Si O O O O O Si Si O O O O O O O Si O O Si O O O O O Si O O O O Si O Si O Si O O Si O O O Si O O O Si O Si Si Si Si Si O O O O O O O O O Si Si Si Si O Si O Si O O O Hf O O O O O O O Hf Hf O O O O O Hf Hf O O O O O O Hf Hf O O Hf O Hf O O Hf Hf O Hf Hf O O Hf O Hf O O Hf O O O O O O Hf O Hf O O Hf O O O Hf O Hf Hf O O Hf Hf O O O O O O O O Y O O O Nb O O O O Y Nb Y Nb O Nb O Y", "tags": "111011001000011111000100110010101011101010011011010000000011000001111111212212121112222111212211112111111221122112221222212122221122111211222112111111111111111111111111", "positions_angstrom": [[2.271, 3.451, 11.872], [10.199, 4.684, 9.337], [1.342, 0.685, 9.199], [2.556, 7.418, 8.513], [2.019, 1.87, 12.105], [8.667, 1.637, 13.47], [2.048, 0.667, 7.686], [3.734, 3.728, 5.752], [1.327, 9.614, 9.621], [0.396, 8.59, 7.468], [4.088, 7.032, 8.163], [5.14, 9.681, 6.633], [4.251, 5.845, 7.075], [5.251, 1.162, 14.665], [3.0, 1.287, 13.322], [10.481, 2.799, 15.184], [0.248, 7.267, 9.692], [2.772, 6.036, 11.841], [7.866, 5.01, 7.363], [4.957, 4.532, 6.437], [5.914, 10.472, 7.835], [8.252, 10.489, 9.066], [1.022, 4.642, 8.326], [4.654, 8.32, 7.373], [8.444, 2.054, 10.742], [6.404, 8.962, 10.023], [7.579, 8.41, 7.664], [7.849, 2.363, 8.103], [10.18, 1.57, 14.119], [9.134, 9.117, 5.591], [0.556, 1.664, 12.738], [1.551, 3.405, 7.414], [6.838, 4.407, 9.68], [1.189, 8.236, 8.816], [6.563, 2.783, 12.561], [10.021, 5.986, 10.333], [4.94, 9.017, 12.181], [7.139, 3.821, 8.183], [2.333, 7.648, 14.08], [9.204, 5.132, 5.22], [2.825, 4.672, 10.97], [6.347, 9.361, 5.558], [3.873, 10.435, 5.96], [2.182, 4.844, 9.46], [6.403, 9.281, 11.629], [7.524, 7.031, 5.477], [6.051, 6.03, 11.612], [2.077, 1.299, 10.545], [2.306, 0.413, 6.102], [4.378, 4.274, 10.659], [7.704, 5.474, 5.815], [7.001, 9.549, 8.658], [0.225, 5.644, 5.608], [2.143, 3.384, 5.872], [7.676, 8.526, 6.038], [5.615, 3.677, 7.654], [6.231, 4.824, 5.408], [2.024, 1.841, 5.369], [4.979, 6.509, 9.395], [10.381, 1.427, 9.025], [0.423, 7.21, 5.152], [0.58, 5.734, 7.202], [1.295, 9.807, 5.437], [1.266, 4.502, 5.043], [0.193, 8.676, 5.877], [5.577, 5.245, 10.243], [7.585, 6.562, 11.909], [8.756, 1.503, 9.238], [8.455, 6.328, 10.582], [7.708, 1.68, 12.157], [3.191, 1.748, 16.102], [3.642, 0.849, 14.802], [9.18, 6.858, 22.122], [5.711, 6.993, 14.493], [7.431, 9.611, 23.896], [5.683, 8.322, 23.516], [2.262, 5.847, 18.534], [2.185, 4.338, 21.932], [3.994, 8.174, 20.155], [3.934, 1.928, 23.954], [9.999, 7.289, 14.43], [7.404, 2.914, 20.076], [8.041, 5.877, 13.288], [9.187, 3.08, 23.52], [0.432, 0.494, 22.421], [5.688, 4.33, 21.935], [0.436, 1.928, 23.949], [3.984, 5.434, 20.284], [0.364, 0.233, 20.278], [9.11, 2.683, 18.126], [9.181, 8.323, 23.514], [9.288, 9.26, 19.738], [3.928, 9.612, 23.89], [7.432, 7.171, 23.942], [7.755, 6.17, 16.369], [9.012, 5.331, 18.361], [5.711, 2.703, 18.201], [1.968, 2.975, 18.09], [7.432, 5.739, 22.416], [7.343, 1.5, 18.638], [3.966, 0.277, 20.185], [5.692, 5.47, 18.348], [5.717, 9.347, 19.782], [0.388, 2.936, 20.102], [2.309, 9.4, 19.769], [3.93, 7.173, 23.942], [3.932, 4.368, 23.888], [0.408, 1.54, 18.687], [3.922, 1.527, 18.408], [0.428, 9.614, 23.886], [3.931, 5.741, 22.416], [0.301, 6.497, 18.239], [7.407, 5.476, 20.282], [7.436, 1.926, 23.957], [3.933, 0.494, 22.428], [0.434, 4.369, 23.883], [2.153, 4.236, 19.79], [5.686, 9.581, 21.937], [2.183, 6.861, 22.118], [5.687, 3.076, 23.522], [2.185, 1.608, 22.134], [0.484, 5.088, 16.802], [5.682, 6.855, 22.126], [7.469, 0.246, 20.214], [2.18, 9.584, 21.932], [9.185, 4.333, 21.932], [2.185, 3.08, 23.518], [5.686, 1.605, 22.141], [5.633, 4.083, 19.797], [3.079, 8.626, 17.945], [9.183, 1.609, 22.136], [7.434, 0.492, 22.429], [2.091, 0.429, 18.388], [7.522, 8.218, 20.03], [5.795, 7.987, 18.237], [2.181, 8.325, 23.511], [0.629, 8.236, 19.6], [4.102, 6.806, 18.581], [0.432, 5.743, 22.41], [7.437, 4.367, 23.89], [9.176, 9.584, 21.935], [9.135, 4.054, 19.895], [7.394, 6.73, 18.561], [0.433, 7.173, 23.938], [7.768, 8.826, 15.268], [9.127, 7.892, 18.082], [7.161, 3.331, 15.535], [0.342, 5.468, 20.187], [4.358, 3.938, 14.622], [9.27, 0.124, 18.155], [5.675, 0.256, 18.279], [4.243, 7.206, 12.951], [10.432, 0.218, 14.942], [1.351, 5.009, 14.258], [3.696, 6.7, 16.417], [0.868, 6.501, 13.46], [3.424, 9.793, 15.23], [0.958, 7.906, 16.665], [3.832, 2.951, 19.853], [7.009, 0.237, 11.934], [9.046, 4.175, 16.349], [7.489, 7.09, 14.778], [2.062, 3.759, 15.895], [2.729, 8.195, 16.085], [7.443, 8.149, 12.285], [5.83, 2.936, 14.355], [0.109, 5.809, 11.825], [9.679, 9.163, 16.116]]}, "structure_after_r2SCAN": {"cell_angstrom": [10.5, 10.5, 29.0], "elements": "O O Si O Si O O O O O Si Si O O O O O O O Si O O Si O O O O O Si O O O O Si O Si O Si O O Si O O O Si O O O Si O Si Si Si Si Si O O O O O O O O O Si Si Si Si O Si O Si O O O Hf O O O O O O O Hf Hf O O O O O Hf Hf O O O O O O Hf Hf O O Hf O Hf O O Hf Hf O Hf Hf O O Hf O Hf O O Hf O O O O O O Hf O Hf O O Hf O O O Hf O Hf Hf O O Hf Hf O O O O O O O O Y O O O Nb O O O O Y Nb Y Nb O Nb O Y", "tags": "111011001000011111000100110010101011101010011011010000000011000001111111212212121112222111212211112111111221122112221222212122221122111211222112111111111111111111111111", "positions_angstrom": [[2.245, 3.446, 11.825], [10.168, 4.644, 9.276], [1.352, 0.673, 9.164], [2.556, 7.418, 8.513], [2.098, 1.84, 11.945], [8.774, 1.628, 13.36], [2.048, 0.667, 7.686], [3.734, 3.728, 5.752], [1.317, 9.611, 9.634], [0.396, 8.59, 7.468], [4.088, 7.032, 8.163], [5.14, 9.681, 6.633], [4.251, 5.845, 7.075], [5.396, 1.134, 14.386], [3.109, 1.255, 13.109], [10.683, 2.761, 14.886], [0.244, 7.249, 9.662], [2.737, 6.054, 11.756], [7.866, 5.01, 7.363], [4.957, 4.532, 6.437], [5.914, 10.472, 7.835], [8.261, 10.485, 9.043], [1.022, 4.642, 8.326], [4.654, 8.32, 7.373], [8.51, 2.067, 10.683], [6.43, 8.936, 10.01], [7.579, 8.41, 7.664], [7.849, 2.363, 8.103], [10.318, 1.501, 13.906], [9.134, 9.117, 5.591], [0.629, 1.506, 12.49], [1.551, 3.405, 7.414], [6.828, 4.388, 9.679], [1.189, 8.236, 8.816], [6.655, 2.806, 12.436], [9.972, 5.963, 10.238], [4.97, 9.079, 12.13], [7.139, 3.821, 8.183], [2.263, 7.764, 13.788], [9.204, 5.132, 5.22], [2.808, 4.669, 10.938], [6.347, 9.361, 5.558], [3.873, 10.435, 5.96], [2.175, 4.856, 9.439], [6.447, 9.286, 11.606], [7.524, 7.031, 5.477], [6.024, 6.031, 11.559], [2.21, 1.336, 10.384], [2.306, 0.413, 6.102], [4.359, 4.252, 10.633], [7.704, 5.474, 5.815], [7.001, 9.549, 8.658], [0.225, 5.644, 5.608], [2.143, 3.384, 5.872], [7.676, 8.526, 6.038], [5.615, 3.677, 7.654], [6.231, 4.824, 5.408], [2.024, 1.841, 5.369], [4.969, 6.498, 9.388], [10.398, 1.409, 8.98], [0.423, 7.21, 5.152], [0.58, 5.734, 7.202], [1.295, 9.807, 5.437], [1.266, 4.502, 5.043], [0.193, 8.676, 5.877], [5.556, 5.22, 10.216], [7.577, 6.524, 11.794], [8.779, 1.494, 9.193], [8.412, 6.361, 10.433], [7.781, 1.677, 12.081], [3.355, 1.651, 15.85], [3.802, 0.774, 14.542], [9.274, 6.756, 21.711], [5.768, 6.999, 14.289], [7.524, 9.509, 23.485], [5.776, 8.22, 23.105], [2.362, 5.754, 18.16], [2.278, 4.236, 21.521], [4.08, 8.059, 19.771], [4.028, 1.826, 23.544], [9.931, 7.314, 14.191], [7.498, 2.801, 19.661], [8.061, 5.784, 13.121], [9.28, 2.978, 23.109], [0.525, 0.392, 22.01], [5.782, 4.228, 21.524], [0.53, 1.826, 23.538], [4.085, 5.33, 19.881], [0.45, 0.143, 19.877], [9.214, 2.594, 17.719], [9.274, 8.221, 23.103], [9.362, 9.172, 19.362], [4.021, 9.51, 23.479], [7.525, 7.069, 23.532], [7.84, 6.124, 16.063], [9.102, 5.238, 17.984], [5.784, 2.596, 17.819], [2.058, 2.888, 17.716], [7.526, 5.637, 22.005], [7.433, 1.404, 18.217], [4.057, 0.168, 19.787], [5.766, 5.359, 17.942], [5.797, 9.243, 19.376], [0.481, 2.836, 19.708], [2.391, 9.31, 19.392], [4.023, 7.071, 23.531], [4.026, 4.266, 23.477], [0.501, 1.451, 18.286], [4.012, 1.422, 18.02], [0.521, 9.512, 23.476], [4.024, 5.639, 22.005], [0.387, 6.413, 17.9], [7.49, 5.358, 19.88], [7.53, 1.824, 23.546], [4.026, 0.392, 22.017], [0.527, 4.267, 23.472], [2.248, 4.132, 19.396], [5.78, 9.479, 21.526], [2.276, 6.759, 21.707], [5.78, 2.974, 23.112], [2.278, 1.506, 21.723], [0.594, 5.003, 16.494], [5.775, 6.753, 21.715], [7.566, 0.146, 19.795], [2.273, 9.482, 21.521], [9.278, 4.231, 21.522], [2.279, 2.978, 23.107], [5.779, 1.503, 21.73], [5.72, 3.972, 19.394], [3.198, 8.57, 17.595], [9.276, 1.507, 21.725], [7.527, 0.39, 22.018], [2.168, 0.328, 17.996], [7.595, 8.119, 19.652], [5.877, 7.879, 17.846], [2.275, 8.223, 23.1], [0.723, 8.148, 19.239], [4.192, 6.697, 18.198], [0.525, 5.641, 21.999], [7.53, 4.265, 23.48], [9.27, 9.482, 21.524], [9.223, 3.938, 19.49], [7.475, 6.627, 18.193], [0.526, 7.071, 23.527], [7.783, 8.867, 15.089], [9.216, 7.797, 17.747], [7.215, 3.265, 15.391], [0.434, 5.366, 19.795], [4.376, 3.922, 14.451], [9.363, 0.028, 17.767], [5.765, 0.149, 17.872], [4.236, 7.263, 12.843], [10.596, 0.17, 14.743], [1.382, 5.091, 14.076], [3.698, 6.624, 16.003], [0.854, 6.537, 13.253], [3.613, 9.71, 14.911], [1.027, 7.843, 16.363], [3.916, 2.852, 19.468], [7.103, 0.223, 11.88], [9.175, 4.136, 15.97], [7.551, 7.137, 14.542], [2.213, 3.731, 15.588], [2.788, 8.17, 15.782], [7.463, 8.108, 12.238], [5.884, 2.951, 14.202], [0.046, 5.72, 11.71], [9.744, 9.108, 15.846]]}, "run_times": ["melt and quench of 2 cells with the learned potential PET-MAD, 64 runs (168 atoms): 2,430 to 6,181 s each on 4 vCPUs (AMD EPYC, Intel Xeon).", "r²SCAN relaxation, 128 runs (168 atoms): 105 to 1,023 s each on 16 vCPUs (AMD EPYC, Intel Xeon).", "HSE06 single point, 4 runs (168 atoms): 433 to 1,474 s each on 16 vCPUs (AMD EPYC, Intel Xeon)."]}